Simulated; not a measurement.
{"formula": "Lu3Pd5", "space_group": "Cmcm", "property": "orbital make-up of the electronic states", "method": {"name": "r²SCAN, with Löwdin's projections of the states", "program": "our DFT code", "known_error": "In our tests on 61 crystals, our DFT code and VASP agreed within 0.05 eV on a centre and 1 point on a share nine times in ten, but another choice of orbitals often changes a share by 10 to 60% of itself, and typically moves a centre by 0.1 eV, or by 0.3 for an early metal's d and 0.7 for a metal's p."}, "notes": ["Our DFT code projects the states on free atoms' orbitals, made orthogonal by Löwdin's method, and our own script averages over energy, so counts and shares are approximate.", "A shell's centre is the mean energy of the middle 80% of its filled states, over all its element's atoms, and its marks are the means around their 10% and 90% points. Its count includes its share of the bonds, so a formally empty shell has one too.", "Energies are from the Fermi level, and states are counted down to −12 eV, or −17 for Lu 5d. A shell may have gaps between its marks, so its centre is a mean and needn't be a level. Weight in a distant band can pull a mark far out, and the centre too.", "Densities of states are of both spins, and are converged to about 5%, except beside narrow peaks and in dips. Those at the Fermi level are averaged over about 0.1 eV, so beside a steep edge they take in its tail.", "The rest of the states lies in shells that aren't named, such as most elements' outer s, or in no orbital, as between the atoms. Most metals' empty p shells aren't projected on, so their neighbours' counts and shares take in part of that weight.", "The d shell of Lu is wide enough to take in part of the neighbours' states, so its weight in the filled states and at the Fermi level can be too high.", "r²SCAN puts Lu's filled 4f levels too high, so their centre is too shallow.", "These states are calculated without spin–orbit coupling, which would split Lu 4f."], "values": {"filled_shells": {"Lu 5d": {"electrons_per_atom": 1.9, "centre_eV": -3.02, "lower_mark_eV": -4.9, "upper_mark_eV": -0.5}, "Lu 4f": {"electrons_per_atom": 14.0, "centre_eV": -5.07, "lower_mark_eV": -5.2, "upper_mark_eV": -4.8}, "Pd 4d": {"electrons_per_atom": 9.3, "centre_eV": -3.43, "lower_mark_eV": -4.8, "upper_mark_eV": -2.1}}, "states_at_the_fermi_level_per_eV_per_atom": 0.31, "mean_states_per_eV_per_atom_in_ranges_from_the_fermi_level": {"−1.5 to 0 eV": 0.34, "−0.3 to 0 eV": 0.33, "0 to 0.3 eV": 0.34, "0 to 1.5 eV": 0.56}, "shares_at_the_fermi_level_percent": {"Lu 5d": 46, "Pd 4d": 20, "the rest": 34}, "states_at_the_fermi_level_per_eV_per_atom_of_its_element": {"Lu 5d": 0.39, "Lu 4f": 0.001, "Pd 4d": 0.099}}, "structure": {"cell": {"a": 9.029, "b": 7.015, "c": 9.357}, "sites": [["Lu", "4c", 0, 0.1084, 0.25], ["Lu", "8e", 0.2951, 0, 0], ["Pd", "4c", 0, 0.5055, 0.25], ["Pd", "8f", 0, 0.1935, 0.5423], ["Pd", "8g", 0.2247, 0.7739, 0.25]], "relaxed_in": "r²SCAN", "starting_structure": "a calculated one from the Open Quantum Materials Database"}, "ground_state": {"method": "r²SCAN", "program": "our DFT code", "energy_above_hull_meV_per_atom": 0, "magnetic_order": "none"}, "notes_on_the_results": {"notes": ["Within 1.5 eV of the Fermi level the density of states, per eV and atom and averaged over about 0.1 eV, is highest (0.77) at the upper end of that range. Within 1.5 eV of the Fermi level it is lowest (0.29) at −0.75 eV."]}, "run_times": {"this_property": ["Our DFT code, r²SCAN single point with density of states (16 atoms, 196 k-points, 1,008-point k-mesh for the density of states): 78 s on 16 vCPUs (AMD EPYC)."]}}